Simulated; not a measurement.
{"series": "recombinative desorption, as the reaction changes (crystal: GaN; face: (10-10); cover of the other sites: none; site: two bonded surface atoms; a guest atom: with one Sc atom in the nearest like top site that isn't bonded to the site)", "what_changes": "the reaction", "about": "These values are gathered from the members' own records, and the series may have further members that aren't given here. A pair of members is compared in the methods that have both. The methods disagree on it if two put it in opposite orders, each by more than any stated margin, and it's otherwise too close to tell if one is within that margin. Signs are counted likewise. A percentage is null where the mean size is within the margin. Agreement between methods doesn't show that they're right.", "quantities": [{"quantity": "the barrier from the lowest earlier minimum on the surface to the saddle, in eV", "methods_and_checks": ["Plane-wave PAW DFT on slabs in the DFT code, with no zero-point terms. A learned potential proposed the structures, r²SCAN+rVV10 converged them, and any other method is a single point on those. This sort of step missed our check against measurements. Against 6 measured barriers to the desorption of H₂ from Si, Ge and diamond, and of HCl and HBr from Ge, with zero-point terms added and the lowest of our mechanisms for each, r²SCAN+rVV10 was off by 0.33 eV on average (15% of their mean size), and too high in 4. On the same structures the error was 0.34 eV (15%) in HSE06-D3(BJ), 0.43 eV (19%) in rev-vdW-DF2, 0.49 eV (21%) in RPBE. Of 8 differences over 0.3 eV between those cases, r²SCAN+rVV10 had the right sign in 8, and was off by 0.63 eV (39%) on average. Most of the references rest on desorption peaks with an assumed prefactor, and are uncertain by about 15%. The largest misses, on diamond, are each for one mechanism. RPBE has no dispersion term, so can put a state that dispersion binds, as it does a large adsorbed molecule, far too high. The methods' agreement is therefore also counted without it."], "members": [{"member": "CH₃* + H* → CH₄(g), at two bonded surface atoms (Ga–CH₃ and N–H)", "r²SCAN+rVV10": 2.44, "HSE06-D3(BJ)": 2.49, "rev-vdW-DF2": 2.37, "RPBE": 2.38, "ωB97M-V": 2.65}, {"member": "H* + H* → H₂(g), at two bonded surface atoms (Ga–H and N–H)", "r²SCAN+rVV10": 2.46, "HSE06-D3(BJ)": 2.48, "rev-vdW-DF2": 2.36, "RPBE": 2.38, "ωB97M-V": 2.64}], "agreement": {"margin": 0.03, "all methods but RPBE": {"on_each_member's_sign": {"agree": 2, "disagree": 0}, "on_each_pair's_order": {"agree": 0, "disagree": 0, "too_close_to_tell": 1}}, "all methods": {"on_each_member's_sign": {"agree": 2, "disagree": 0}, "on_each_pair's_order": {"agree": 0, "disagree": 0, "too_close_to_tell": 1}}, "HSE06-D3(BJ) against r²SCAN+rVV10": {"on_each_member's_sign": {"agree": 2, "disagree": 0}, "on_each_pair's_order": {"agree": 0, "disagree": 0, "too_close_to_tell": 1}, "mean_difference": 0.035, "mean_absolute_difference_as_percent_of_the_mean_size": 1.4, "mean_absolute_difference_in_changes_between_members_as_percent_of_their_mean_size": null}, "rev-vdW-DF2 against r²SCAN+rVV10": {"on_each_member's_sign": {"agree": 2, "disagree": 0}, "on_each_pair's_order": {"agree": 0, "disagree": 0, "too_close_to_tell": 1}, "mean_difference": -0.085, "mean_absolute_difference_as_percent_of_the_mean_size": 3.5, "mean_absolute_difference_in_changes_between_members_as_percent_of_their_mean_size": null}, "ωB97M-V against r²SCAN+rVV10": {"on_each_member's_sign": {"agree": 2, "disagree": 0}, "on_each_pair's_order": {"agree": 0, "disagree": 0, "too_close_to_tell": 1}, "mean_difference": 0.195, "mean_absolute_difference_as_percent_of_the_mean_size": 8.0, "mean_absolute_difference_in_changes_between_members_as_percent_of_their_mean_size": null}, "RPBE against r²SCAN+rVV10": {"on_each_member's_sign": {"agree": 2, "disagree": 0}, "on_each_pair's_order": {"agree": 0, "disagree": 0, "too_close_to_tell": 1}, "mean_difference": -0.07, "mean_absolute_difference_as_percent_of_the_mean_size": 2.9, "mean_absolute_difference_in_changes_between_members_as_percent_of_their_mean_size": null}}}, {"quantity": "the largest rise on the whole way from the reactants to the products, any desorption included, in eV", "methods_and_checks": ["Plane-wave PAW DFT on slabs in the DFT code, with no zero-point terms. A learned potential proposed the structures, r²SCAN+rVV10 converged them, and any other method is a single point on those. This sort of step missed our check against measurements. Against 6 measured barriers to the desorption of H₂ from Si, Ge and diamond, and of HCl and HBr from Ge, with zero-point terms added and the lowest of our mechanisms for each, r²SCAN+rVV10 was off by 0.33 eV on average (15% of their mean size), and too high in 4. On the same structures the error was 0.34 eV (15%) in HSE06-D3(BJ), 0.43 eV (19%) in rev-vdW-DF2, 0.49 eV (21%) in RPBE. Of 8 differences over 0.3 eV between those cases, r²SCAN+rVV10 had the right sign in 8, and was off by 0.63 eV (39%) on average. Most of the references rest on desorption peaks with an assumed prefactor, and are uncertain by about 15%. The largest misses, on diamond, are each for one mechanism. RPBE has no dispersion term, so can put a state that dispersion binds, as it does a large adsorbed molecule, far too high. The methods' agreement is therefore also counted without it."], "members": [{"member": "CH₃* + H* → CH₄(g), at two bonded surface atoms (Ga–CH₃ and N–H)", "r²SCAN+rVV10": 2.44, "HSE06-D3(BJ)": 2.49, "rev-vdW-DF2": 2.37, "RPBE": 2.38, "ωB97M-V": 2.65}, {"member": "H* + H* → H₂(g), at two bonded surface atoms (Ga–H and N–H)", "r²SCAN+rVV10": 2.46, "HSE06-D3(BJ)": 2.48, "rev-vdW-DF2": 2.36, "RPBE": 2.38, "ωB97M-V": 2.64}], "agreement": {"margin": 0.03, "all methods but RPBE": {"on_each_member's_sign": {"agree": 2, "disagree": 0}, "on_each_pair's_order": {"agree": 0, "disagree": 0, "too_close_to_tell": 1}}, "all methods": {"on_each_member's_sign": {"agree": 2, "disagree": 0}, "on_each_pair's_order": {"agree": 0, "disagree": 0, "too_close_to_tell": 1}}, "HSE06-D3(BJ) against r²SCAN+rVV10": {"on_each_member's_sign": {"agree": 2, "disagree": 0}, "on_each_pair's_order": {"agree": 0, "disagree": 0, "too_close_to_tell": 1}, "mean_difference": 0.035, "mean_absolute_difference_as_percent_of_the_mean_size": 1.4, "mean_absolute_difference_in_changes_between_members_as_percent_of_their_mean_size": null}, "rev-vdW-DF2 against r²SCAN+rVV10": {"on_each_member's_sign": {"agree": 2, "disagree": 0}, "on_each_pair's_order": {"agree": 0, "disagree": 0, "too_close_to_tell": 1}, "mean_difference": -0.085, "mean_absolute_difference_as_percent_of_the_mean_size": 3.5, "mean_absolute_difference_in_changes_between_members_as_percent_of_their_mean_size": null}, "ωB97M-V against r²SCAN+rVV10": {"on_each_member's_sign": {"agree": 2, "disagree": 0}, "on_each_pair's_order": {"agree": 0, "disagree": 0, "too_close_to_tell": 1}, "mean_difference": 0.195, "mean_absolute_difference_as_percent_of_the_mean_size": 8.0, "mean_absolute_difference_in_changes_between_members_as_percent_of_their_mean_size": null}, "RPBE against r²SCAN+rVV10": {"on_each_member's_sign": {"agree": 2, "disagree": 0}, "on_each_pair's_order": {"agree": 0, "disagree": 0, "too_close_to_tell": 1}, "mean_difference": -0.07, "mean_absolute_difference_as_percent_of_the_mean_size": 2.9, "mean_absolute_difference_in_changes_between_members_as_percent_of_their_mean_size": null}}}, {"quantity": "the reaction energy, in eV", "methods_and_checks": ["Plane-wave PAW DFT on slabs in the DFT code, with no zero-point terms. A learned potential proposed the structures, r²SCAN+rVV10 converged them, and any other method is a single point on those. This sort of step missed our check against measurements. Against 6 measured barriers to the desorption of H₂ from Si, Ge and diamond, and of HCl and HBr from Ge, with zero-point terms added and the lowest of our mechanisms for each, r²SCAN+rVV10 was off by 0.33 eV on average (15% of their mean size), and too high in 4. On the same structures the error was 0.34 eV (15%) in HSE06-D3(BJ), 0.43 eV (19%) in rev-vdW-DF2, 0.49 eV (21%) in RPBE. Of 8 differences over 0.3 eV between those cases, r²SCAN+rVV10 had the right sign in 8, and was off by 0.63 eV (39%) on average. Most of the references rest on desorption peaks with an assumed prefactor, and are uncertain by about 15%. The largest misses, on diamond, are each for one mechanism. RPBE has no dispersion term, so can put a state that dispersion binds, as it does a large adsorbed molecule, far too high. The methods' agreement is therefore also counted without it."], "members": [{"member": "CH₃* + H* → CH₄(g), at two bonded surface atoms (Ga–CH₃ and N–H)", "r²SCAN+rVV10": 1.68, "HSE06-D3(BJ)": 1.77, "rev-vdW-DF2": 1.51, "RPBE": 1.1, "ωB97M-V": 1.78}, {"member": "H* + H* → H₂(g), at two bonded surface atoms (Ga–H and N–H)", "r²SCAN+rVV10": 1.97, "HSE06-D3(BJ)": 2.06, "rev-vdW-DF2": 1.78, "RPBE": 1.6, "ωB97M-V": 2.06}], "agreement": {"margin": 0.03, "all methods but RPBE": {"on_each_member's_sign": {"agree": 2, "disagree": 0}, "on_each_pair's_order": {"agree": 1, "disagree": 0}}, "all methods": {"on_each_member's_sign": {"agree": 2, "disagree": 0}, "on_each_pair's_order": {"agree": 1, "disagree": 0}}, "HSE06-D3(BJ) against r²SCAN+rVV10": {"on_each_member's_sign": {"agree": 2, "disagree": 0}, "on_each_pair's_order": {"agree": 1, "disagree": 0}, "mean_difference": 0.09, "mean_absolute_difference_as_percent_of_the_mean_size": 4.9, "mean_absolute_difference_in_changes_between_members_as_percent_of_their_mean_size": 0.0}, "rev-vdW-DF2 against r²SCAN+rVV10": {"on_each_member's_sign": {"agree": 2, "disagree": 0}, "on_each_pair's_order": {"agree": 1, "disagree": 0}, "mean_difference": -0.18, "mean_absolute_difference_as_percent_of_the_mean_size": 9.9, "mean_absolute_difference_in_changes_between_members_as_percent_of_their_mean_size": 6.9}, "ωB97M-V against r²SCAN+rVV10": {"on_each_member's_sign": {"agree": 2, "disagree": 0}, "on_each_pair's_order": {"agree": 1, "disagree": 0}, "mean_difference": 0.095, "mean_absolute_difference_as_percent_of_the_mean_size": 5.2, "mean_absolute_difference_in_changes_between_members_as_percent_of_their_mean_size": 3.4}, "RPBE against r²SCAN+rVV10": {"on_each_member's_sign": {"agree": 2, "disagree": 0}, "on_each_pair's_order": {"agree": 1, "disagree": 0}, "mean_difference": -0.475, "mean_absolute_difference_as_percent_of_the_mean_size": 26.0, "mean_absolute_difference_in_changes_between_members_as_percent_of_their_mean_size": 72.4}}}]}